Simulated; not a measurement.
{"formula": "BaAl2S4", "space_group": "Cccm", "property": "relaxed structure and formation energy", "method": {"name": "r²SCAN+rVV10", "program": "dft", "known_error": "On compounds with a large volume per atom in our tests, it missed measured formation enthalpies by 0.06 eV per atom and volumes by 1.7% on average. Its competing phases and elements may have used any of our builds. Put on one zero, their energies agreed within 0.13 meV per atom in nine of ten, but about one magnetic run in fifty ended in another state."}, "notes": ["A learned potential took the relaxation's first steps, and DFT finished it. No distortion of lower symmetry was looked for, except any that an order of spins or orbitals brings, so the crystal may be unstable against one.", "The hull is built from a list of measured and predicted phases of these elements, in the same method. Most of those were relaxed by a learned potential and then loosely by DFT, which in a few left the potential's cell as it was.", "A label such as S1 counts that element's sites, in the structure's order.", "The formation energy is relative to bcc Ba, fcc Al and orthorhombic S₈.", "The gap in r²SCAN+rVV10 is typically 20 to 30% too narrow, by our tests."], "values": {"formation_energy_eV_per_atom": -1.735, "energy_above_hull_meV_per_atom": 0, "cohesive_energy_eV_per_atom": 4.88, "band_gap_eV": 4.02, "gap_is_direct": true, "least_direct_gap_eV": 4.02, "density_g_per_cm3": 3.0, "volume_Å3_per_atom": 25.29, "magnetic_order": "none", "dimensions_of_bonding": 3, "is_polar": false, "nearest_neighbours_Å": {"Al–S": 2.24, "Ba–S": 3.25}, "neighbours": {"Ba": "8 S (4 at 3.25 and 4 at 3.27 Å)", "Al": "4 S (1 at 2.24, 2 at 2.26 and 1 at 2.28 Å) [AlS₄ tetrahedron, angles 98 to 119°]", "S1": "2 Al at 2.26 Å (82° apart) and 2 Ba at 3.27 Å", "S2": "2 Al at 2.24 and 2.28 Å (82° apart) and 2 Ba at 3.25 Å"}, "shortest_distances_of_other_pairs_Å": {"Al–Al": 2.95, "Ba–Al": 3.93}, "lowest_mixture_of_other_formulas": [{"formula": "BaAl4S7", "space_group": "Pmn2_1", "share_of_atoms": 0.571, "formation_energy_eV_per_atom": -1.537, "structure_is_from": "the Materials Project"}, {"formula": "Ba2Al2S5", "space_group": "C2/c", "share_of_atoms": 0.429, "formation_energy_eV_per_atom": -1.918, "structure_is_by_analogy": true}], "energy_above_that_mixture_meV_per_atom": -34}, "measured": ["Measured on BaAl2S4 (cubic, Pa-3): band gap 4.1 eV."], "structure": {"cell": {"a": 5.913, "b": 10.923, "c": 10.963}, "sites": [["Ba", "4a", 0, 0, 0.25], ["Al", "8l", 0.0007, 0.2582, 0], ["S", "8k", 0.25, 0.25, 0.1562], ["S", "8l", 0.238, 0.9061, 0]], "relaxed_in": "r²SCAN+rVV10", "before_relaxation": {"source": "a calculated one from the Alexandria database", "space_group": "Cccm", "cell": {"a": 5.964, "b": 11.106, "c": 11.152}, "sites": [["Ba", "4a", 0, 0, 0.25], ["Al", "8l", 0.0008, 0.2584, 0], ["S", "8k", 0.25, 0.25, 0.1544], ["S", "8l", 0.2363, 0.9042, 0]]}}, "notes_on_the_results": {"notes": ["Through its 8 S, Ba shares edges with 2 Ba and 4 Al, and corners with 4 Ba and 8 Al. Through its 4 S, Al shares edges with 2 Ba and 2 Al, and corners with 4 Ba.", "Another structure of this formula, one from OQMD in space group Fddd, lies 2 meV per atom below the crystal, which counts as a tie, and has nearly the same volume.", "The relaxed crystal is itself among the listed phases, one built by analogy with a form of SrAl₂S₄.", "No moments survive from a start with parallel spins.", "The band gap is direct, at Γ."]}, "run_times": {"relaxation_and_ground_state": ["The learned potential PET-MAD, first guess at the structure, which DFT may not use (14 atoms): 16 s on 4 vCPUs (Intel Xeon).", "r²SCAN+rVV10 single point, 2 runs (14 atoms): 14 s (24 k-points, spin-polarised) and 14 s (120 k-points) on 4 vCPUs (AMD EPYC).", "r²SCAN+rVV10 relaxation (14 atoms, 24 k-points, 5 steps): 14 s on 4 vCPUs (AMD EPYC).", "r²SCAN+rVV10 single point with band energies (14 atoms, 32 k-points, bands at 56 k-points): 7 s on 16 vCPUs (AMD EPYC).", "r²SCAN+rVV10 single point with band energies (14 atoms, 32 k-points, bands at 4 k-points): 11 s on 4 vCPUs (AMD EPYC).", "Together these used 6.5 vCPU-minutes."]}}